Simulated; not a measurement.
{"formula": "Sr2Zn2Ga3", "space_group": "C2/m", "property": "optical response and colour of a metal", "method": {"name": "r²SCAN", "program": "dft", "known_error": "In our tests on 21 metals, its reflectance near 633 nm missed the measured one by 4 percentage points in the median, but by 19 to 28 in copper, TiN and AuAl₂, and in an earlier test by 38 in VN."}, "notes": ["The spectrum is that of independent particles, without local fields or spin–orbit coupling. The free electrons' damping isn't calculated, but taken as 0.1 eV. The transitions between bands are smeared by 0.1 eV, and their lifetimes, which would smooth peaks and dips, are left out.", "A reflectance is a flat surface's at normal incidence, and the colour is that of its mirror reflection in daylight. They and ε are means over polarisations. The film is free-standing and has that mean ε, and the sunlight is AM1.5G. The sphere is far smaller than the wavelength, and a value for a range is a mean over photon energy.", "The lowest plasmon is taken as the first energy at which ε₁ rises through zero with an ε₂ under 2, or under 5 if that zero is sharp. The strongest peak of energy loss can lie far higher. Over 8 eV ε₁ often grazes zero, so the plasmon can be many eV wide, and another zero could have counted. Its energy hasn't been tested against measurement."], "values": {"unscreened_plasma_energy_of_free_electrons_eV": 3.99, "least_unscreened_plasma_energy_over_polarisations_eV": 2.3, "polarisation_of_plasmon_and_onset": "in the direction in which the crystal conducts best", "lowest_plasmon_eV": 11.51, "interband_onset_eV": null, "reflectance_percent": {"450 nm": 51, "550 nm": 52, "633 nm": 54, "650 nm": 54}, "permittivity_at_633_nm": {"ε1": -2.8, "ε2": 16}, "interband_ε2": {"0.5 eV": 58, "0.75 eV": 36, "1 eV": 24, "1.25 eV": 19, "1.5 eV": 20, "2 eV": 15, "3 eV": 10, "5 eV": 5.1}, "plasmonic_quality_−ε1/ε2_at_633_nm": 0.18, "colour_CIELAB": {"L*": 77, "a*": 2, "b*": 2, "C*": 3}, "sunlight_absorbed_by_an_opaque_piece_percent": 43, "daylight_through_a_10_nm_film_percent": 31, "width_of_hyperbolic_range_eV": 0.0, "absorption_of_a_small_sphere_in_water_um2_per_um3": {"400 to 700 nm": 18, "700 to 1350 nm": 6.2}, "mean_interband_ε2_from_800_to_2500_nm": 28}, "structure": {"cell": {"a": 11.922, "b": 4.265, "c": 6.793, "beta": 99.57}, "sites": [["Sr", "4i", 0.3296, 0, 0.2766], ["Zn", "4i", 0.4017, 0, 0.8113], ["Ga", "2a", 0, 0, 0], ["Ga", "4i", 0.0691, 0, 0.3769]], "relaxed_in": "r²SCAN", "starting_structure": "a calculated one from the Alexandria database"}, "ground_state": {"method": "r²SCAN", "program": "dft", "energy_above_hull_meV_per_atom": 118, "magnetic_order": "none"}, "notes_on_the_results": {"notes": ["The free electrons' plasma energy is 3.99 eV (5.2 along b, 4.0 along c and 2.3 perpendicular to the bc plane). The plasmon is given for light polarised in the direction in which the crystal conducts best. With the transitions between bands, the lowest plasmon lies at 11.51 eV, where that polarisation's ε₁ rises through zero and ε₂, with the free electrons' part, is 0.33.", "For light polarised in the direction in which the crystal conducts best, the ε₂ of the transitions between bands is already over 1 at 0.3 eV, the lowest energy that is looked at, so no onset is given. A clear window, in which it stays under 1 just above the plasmon, is looked for only where the plasmon lies under 5 eV.", "At 633 nm, by axis, ε is −7.7 + 17i at 3° from c, −5.5 + 16i along b and 4.7 + 14i nearly perpendicular to the bc plane. Depending on the polarisation, the reflectance runs from 44 to 61%, a contrast of 17 points.", "The absorption of a small sphere of it in water has no strong, clear peak between 0.5 and 5 eV, but rises to 106 μm² per μm³ by 5 eV. The sphere's plasmon needs ε₁ near −3.5 and a small ε₂.", "From 0.67 eV to 4.01 eV, ε₁ is negative for one polarisation and positive for another. But to count as hyperbolic it has to be larger in size than ε₂ in both, and no such range is 0.05 eV wide. Within that stretch it comes nearest at 2.78 eV, where ε is −8.1 + 16i along b and 4.5 + 9.1i perpendicular to the bc plane."]}, "run_times": {"this_property": ["r²SCAN single point with independent-particle optics (7 atoms, 360 k-points, 180-point k-mesh for the optics, 101 bands, k·p interpolation between the k-points): 2.3 min on 4 vCPUs (Intel Xeon)."]}}